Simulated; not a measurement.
{"series": "Gases splitting across Al–N in amorphous Al₃O₃N", "what_changes": "the gas", "about": "These values are gathered from the members' own records, and the series may have further members that aren't given here. A pair of members is compared in the methods that have both. The methods disagree on it if two put it in opposite orders, each by more than any stated margin, and it's otherwise too close to tell if one is within that margin. Signs are counted likewise. A percentage is null where the mean size is within the margin. Agreement between methods doesn't show that they're right.", "quantities": [{"quantity": "the lowest top over the free gas, in eV", "methods_and_checks": ["Plane-wave PAW DFT in VASP 6.6.1, at Γ, in periodic amorphous cells with no surface, which a learned potential quenched or annealed and DFT relaxed. The learned potential PET-MAD searched the bonds, and r²SCAN+rVV10 repeated a few. The other methods are single points at its structures. A molecule H–Y splits across a bond M–X, to give M–Y and X–H. It reacts, with no second one to help it, and energies have no zero-point term. A top is a path's highest saddle, and its barrier counts from the lowest minimum found before it, inside the film. A lowest value is among the few bonds that DFT repeated, and a typical one is a mean over about three near the potential's median. Energies over the free gas include the strain of making room in a cell of fixed volume, which a surface would spare, and which can outweigh the bonds' own energies in a dense film or for a large molecule. At a metal, Y usually ends among several cations, of which M is only one and needn't be the nearest, so a film's different bonds can give much the same products. In a silicate X may have no second Si, so that the reaction there cuts no bridge between two Si. These reactions missed our thin check against measurements: the lowest energies of reaction were about 1.1 eV (530%) too low, the measured ones lay between our lowest and typical ones, and one of three orders was wrong. In small molecules all four functionals put such tops about 0.2 eV (15%) under CCSD(T)'s, so their agreement doesn't bound the error. A typical value is also unsure by about 0.2 eV (11 to 27%), from the choice of bonds. In films with a metal, a harder search moved values by up to 0.4 eV (about half their size), and a large molecule's typical ones by far more."], "members": [{"member": "H₂", "r²SCAN+rVV10": 1.23, "r²SCAN": 1.34, "rev-vdW-DF2": 1.31, "PBE0-D3(BJ)": 1.14}, {"member": "NH₃", "note": "Of the 5 bonds studied, the molecule splits at another bond first at 1.", "r²SCAN+rVV10": 1.1, "r²SCAN": 1.39, "rev-vdW-DF2": 1.35, "PBE0-D3(BJ)": 0.95}, {"member": "H₂O", "note": "Of the 6 bonds studied, the molecule splits at another bond first at 1 and falls apart with no barrier once it's put there at 1. The lowest start with no barrier lies about 1.5 eV over the free gas, in r²SCAN+rVV10.", "r²SCAN+rVV10": 0.28, "r²SCAN": 0.54, "rev-vdW-DF2": 0.45, "PBE0-D3(BJ)": 0.36}, {"member": "HCl", "note": "Of the 5 bonds studied, the molecule falls apart with no barrier once it's put there at 4 and falls apart from a start with the bond already open at 1. The lowest start from which it falls apart lies about 1.8 eV over the free gas, in r²SCAN+rVV10. By the potential, the molecule splits at another bond first at 7 of 24 random bonds, so it may have easier ways to react."}], "agreement": {"margin": 0.1, "all methods": {"on_each_member's_sign": {"agree": 3, "disagree": 0}, "on_each_pair's_order": {"agree": 2, "disagree": 0, "too_close_to_tell": 1}}, "r²SCAN against r²SCAN+rVV10": {"on_each_member's_sign": {"agree": 3, "disagree": 0}, "on_each_pair's_order": {"agree": 2, "disagree": 0, "too_close_to_tell": 1}, "mean_difference": 0.22, "mean_absolute_difference_as_percent_of_the_mean_size": 25.3, "mean_absolute_difference_in_changes_between_members_as_percent_of_their_mean_size": 18.9}, "rev-vdW-DF2 against r²SCAN+rVV10": {"on_each_member's_sign": {"agree": 3, "disagree": 0}, "on_each_pair's_order": {"agree": 2, "disagree": 0, "too_close_to_tell": 1}, "mean_difference": 0.167, "mean_absolute_difference_as_percent_of_the_mean_size": 19.2, "mean_absolute_difference_in_changes_between_members_as_percent_of_their_mean_size": 17.9}, "PBE0-D3(BJ) against r²SCAN+rVV10": {"on_each_member's_sign": {"agree": 3, "disagree": 0}, "on_each_pair's_order": {"agree": 3, "disagree": 0}, "mean_difference": -0.0533, "mean_absolute_difference_as_percent_of_the_mean_size": 12.3, "mean_absolute_difference_in_changes_between_members_as_percent_of_their_mean_size": 24.2}}}, {"quantity": "the barrier at the bond with the lowest top, in eV", "methods_and_checks": ["Plane-wave PAW DFT in VASP 6.6.1, at Γ, in periodic amorphous cells with no surface, which a learned potential quenched or annealed and DFT relaxed. The learned potential PET-MAD searched the bonds, and r²SCAN+rVV10 repeated a few. The other methods are single points at its structures. A molecule H–Y splits across a bond M–X, to give M–Y and X–H. It reacts, with no second one to help it, and energies have no zero-point term. A top is a path's highest saddle, and its barrier counts from the lowest minimum found before it, inside the film. A lowest value is among the few bonds that DFT repeated, and a typical one is a mean over about three near the potential's median. Energies over the free gas include the strain of making room in a cell of fixed volume, which a surface would spare, and which can outweigh the bonds' own energies in a dense film or for a large molecule. At a metal, Y usually ends among several cations, of which M is only one and needn't be the nearest, so a film's different bonds can give much the same products. In a silicate X may have no second Si, so that the reaction there cuts no bridge between two Si. These reactions missed our thin check against measurements: the lowest energies of reaction were about 1.1 eV (530%) too low, the measured ones lay between our lowest and typical ones, and one of three orders was wrong. In small molecules all four functionals put such tops about 0.2 eV (15%) under CCSD(T)'s, so their agreement doesn't bound the error. A typical value is also unsure by about 0.2 eV (11 to 27%), from the choice of bonds. In films with a metal, a harder search moved values by up to 0.4 eV (about half their size), and a large molecule's typical ones by far more."], "members": [{"member": "H₂", "r²SCAN+rVV10": 0.56, "r²SCAN": 0.56, "rev-vdW-DF2": 0.58, "PBE0-D3(BJ)": 0.58}, {"member": "NH₃", "note": "Of the 5 bonds studied, the molecule splits at another bond first at 1.", "r²SCAN+rVV10": 0.05, "r²SCAN": 0.03, "rev-vdW-DF2": 0.06, "PBE0-D3(BJ)": 0.07}, {"member": "H₂O", "note": "Of the 6 bonds studied, the molecule splits at another bond first at 1 and falls apart with no barrier once it's put there at 1.", "r²SCAN+rVV10": 0.47, "r²SCAN": 0.47, "rev-vdW-DF2": 0.48, "PBE0-D3(BJ)": 0.5}, {"member": "HCl", "note": "Of the 5 bonds studied, the molecule falls apart with no barrier once it's put there at 4 and falls apart from a start with the bond already open at 1. By the potential, the molecule splits at another bond first at 7 of 24 random bonds, so it may have easier ways to react."}], "agreement": {"margin": 0.1, "all methods": {"on_each_member's_sign": {"agree": 2, "disagree": 0, "too_close_to_tell": 1}, "on_each_pair's_order": {"agree": 2, "disagree": 0, "too_close_to_tell": 1}}, "r²SCAN against r²SCAN+rVV10": {"on_each_member's_sign": {"agree": 2, "disagree": 0, "too_close_to_tell": 1}, "on_each_pair's_order": {"agree": 2, "disagree": 0, "too_close_to_tell": 1}, "mean_difference": -0.00667, "mean_absolute_difference_as_percent_of_the_mean_size": 1.9, "mean_absolute_difference_in_changes_between_members_as_percent_of_their_mean_size": 3.9}, "rev-vdW-DF2 against r²SCAN+rVV10": {"on_each_member's_sign": {"agree": 2, "disagree": 0, "too_close_to_tell": 1}, "on_each_pair's_order": {"agree": 2, "disagree": 0, "too_close_to_tell": 1}, "mean_difference": 0.0133, "mean_absolute_difference_as_percent_of_the_mean_size": 3.7, "mean_absolute_difference_in_changes_between_members_as_percent_of_their_mean_size": 2.0}, "PBE0-D3(BJ) against r²SCAN+rVV10": {"on_each_member's_sign": {"agree": 2, "disagree": 0, "too_close_to_tell": 1}, "on_each_pair's_order": {"agree": 2, "disagree": 0, "too_close_to_tell": 1}, "mean_difference": 0.0233, "mean_absolute_difference_as_percent_of_the_mean_size": 6.5, "mean_absolute_difference_in_changes_between_members_as_percent_of_their_mean_size": 2.0}}}, {"quantity": "the lowest energy of reaction, in eV", "methods_and_checks": ["Plane-wave PAW DFT in VASP 6.6.1, at Γ, in periodic amorphous cells with no surface, which a learned potential quenched or annealed and DFT relaxed. The learned potential PET-MAD searched the bonds, and r²SCAN+rVV10 repeated a few. The other methods are single points at its structures. A molecule H–Y splits across a bond M–X, to give M–Y and X–H. It reacts, with no second one to help it, and energies have no zero-point term. A top is a path's highest saddle, and its barrier counts from the lowest minimum found before it, inside the film. A lowest value is among the few bonds that DFT repeated, and a typical one is a mean over about three near the potential's median. Energies over the free gas include the strain of making room in a cell of fixed volume, which a surface would spare, and which can outweigh the bonds' own energies in a dense film or for a large molecule. At a metal, Y usually ends among several cations, of which M is only one and needn't be the nearest, so a film's different bonds can give much the same products. In a silicate X may have no second Si, so that the reaction there cuts no bridge between two Si. These reactions missed our thin check against measurements: the lowest energies of reaction were about 1.1 eV (530%) too low, the measured ones lay between our lowest and typical ones, and one of three orders was wrong. In small molecules all four functionals put such tops about 0.2 eV (15%) under CCSD(T)'s, so their agreement doesn't bound the error. A typical value is also unsure by about 0.2 eV (11 to 27%), from the choice of bonds. In films with a metal, a harder search moved values by up to 0.4 eV (about half their size), and a large molecule's typical ones by far more."], "members": [{"member": "H₂", "r²SCAN+rVV10": 0.02, "r²SCAN": 0.11, "rev-vdW-DF2": 0.26, "PBE0-D3(BJ)": -0.16}, {"member": "NH₃", "note": "M and X stay bonded.", "r²SCAN+rVV10": -1.05, "r²SCAN": -0.71, "rev-vdW-DF2": -0.9, "PBE0-D3(BJ)": -1.08}, {"member": "H₂O", "note": "M and X stay bonded.", "r²SCAN+rVV10": -1.28, "r²SCAN": -1.02, "rev-vdW-DF2": -0.99, "PBE0-D3(BJ)": -1.19}, {"member": "HCl", "note": "With the gas taken from the path's start, the film relaxes to a form 1.24 eV over its first, so energies over the bare film may be too high by as much.", "r²SCAN+rVV10": -0.12, "r²SCAN": 0.23, "rev-vdW-DF2": 0.09, "PBE0-D3(BJ)": -0.38}], "agreement": {"margin": 0.1, "all methods": {"on_each_member's_sign": {"agree": 2, "disagree": 2}, "on_each_pair's_order": {"agree": 4, "disagree": 1, "too_close_to_tell": 1}}, "r²SCAN against r²SCAN+rVV10": {"on_each_member's_sign": {"agree": 2, "disagree": 1, "too_close_to_tell": 1}, "on_each_pair's_order": {"agree": 5, "disagree": 1}, "mean_difference": 0.26, "mean_absolute_difference_as_percent_of_the_mean_size": 42.1, "mean_absolute_difference_in_changes_between_members_as_percent_of_their_mean_size": 17.8}, "rev-vdW-DF2 against r²SCAN+rVV10": {"on_each_member's_sign": {"agree": 2, "disagree": 0, "too_close_to_tell": 2}, "on_each_pair's_order": {"agree": 5, "disagree": 0, "too_close_to_tell": 1}, "mean_difference": 0.223, "mean_absolute_difference_as_percent_of_the_mean_size": 36.0, "mean_absolute_difference_in_changes_between_members_as_percent_of_their_mean_size": 9.3}, "PBE0-D3(BJ) against r²SCAN+rVV10": {"on_each_member's_sign": {"agree": 3, "disagree": 0, "too_close_to_tell": 1}, "on_each_pair's_order": {"agree": 6, "disagree": 0}, "mean_difference": -0.095, "mean_absolute_difference_as_percent_of_the_mean_size": 22.7, "mean_absolute_difference_in_changes_between_members_as_percent_of_their_mean_size": 24.8}}}, {"quantity": "a typical top over the free gas, in eV", "methods_and_checks": ["Plane-wave PAW DFT in VASP 6.6.1, at Γ, in periodic amorphous cells with no surface, which a learned potential quenched or annealed and DFT relaxed. The learned potential PET-MAD searched the bonds, and r²SCAN+rVV10 repeated a few. The other methods are single points at its structures. A molecule H–Y splits across a bond M–X, to give M–Y and X–H. It reacts, with no second one to help it, and energies have no zero-point term. A top is a path's highest saddle, and its barrier counts from the lowest minimum found before it, inside the film. A lowest value is among the few bonds that DFT repeated, and a typical one is a mean over about three near the potential's median. Energies over the free gas include the strain of making room in a cell of fixed volume, which a surface would spare, and which can outweigh the bonds' own energies in a dense film or for a large molecule. At a metal, Y usually ends among several cations, of which M is only one and needn't be the nearest, so a film's different bonds can give much the same products. In a silicate X may have no second Si, so that the reaction there cuts no bridge between two Si. These reactions missed our thin check against measurements: the lowest energies of reaction were about 1.1 eV (530%) too low, the measured ones lay between our lowest and typical ones, and one of three orders was wrong. In small molecules all four functionals put such tops about 0.2 eV (15%) under CCSD(T)'s, so their agreement doesn't bound the error. A typical value is also unsure by about 0.2 eV (11 to 27%), from the choice of bonds. In films with a metal, a harder search moved values by up to 0.4 eV (about half their size), and a large molecule's typical ones by far more."], "members": [{"member": "H₂", "note": "It's over 3 bonds. M and X stay bonded at 2 of them.", "r²SCAN+rVV10": 2.72, "r²SCAN": 2.85, "rev-vdW-DF2": 2.7, "PBE0-D3(BJ)": 2.61}, {"member": "NH₃", "note": "It's over 2 bonds. Of the 3 typical bonds studied, the molecule splits at another bond first at 1. M and X stay bonded at 1 of them. A doubt at one of them: With the gas taken from the path's start, the film relaxes to a form 0.17 eV over its first, so energies over the bare film may be too high by as much, and the barrier off by as much.", "r²SCAN+rVV10": 3.39, "r²SCAN": 3.68, "rev-vdW-DF2": 3.65, "PBE0-D3(BJ)": 3.21}, {"member": "H₂O", "note": "It's over 2 bonds. The potential found a path of this reaction's own at only 10 of 24 random bonds. Of the 3 typical bonds studied, the molecule falls apart with no barrier once it's put there at 1. M and X stay bonded at 2 of them. A doubt at one of them: The path's own end is only 0.05 eV under its top, so the way on to the products' lowest form may pass higher.", "r²SCAN+rVV10": 1.66, "r²SCAN": 1.91, "rev-vdW-DF2": 1.9, "PBE0-D3(BJ)": 1.66}, {"member": "HCl", "note": "Of the 3 typical bonds studied, the molecule falls apart with no barrier once it's put there at 3."}], "agreement": {"margin": 0.1, "all methods": {"on_each_member's_sign": {"agree": 3, "disagree": 0}, "on_each_pair's_order": {"agree": 3, "disagree": 0}}, "r²SCAN against r²SCAN+rVV10": {"on_each_member's_sign": {"agree": 3, "disagree": 0}, "on_each_pair's_order": {"agree": 3, "disagree": 0}, "mean_difference": 0.223, "mean_absolute_difference_as_percent_of_the_mean_size": 8.6, "mean_absolute_difference_in_changes_between_members_as_percent_of_their_mean_size": 9.2}, "rev-vdW-DF2 against r²SCAN+rVV10": {"on_each_member's_sign": {"agree": 3, "disagree": 0}, "on_each_pair's_order": {"agree": 3, "disagree": 0}, "mean_difference": 0.16, "mean_absolute_difference_as_percent_of_the_mean_size": 6.7, "mean_absolute_difference_in_changes_between_members_as_percent_of_their_mean_size": 16.2}, "PBE0-D3(BJ) against r²SCAN+rVV10": {"on_each_member's_sign": {"agree": 3, "disagree": 0}, "on_each_pair's_order": {"agree": 3, "disagree": 0}, "mean_difference": -0.0967, "mean_absolute_difference_as_percent_of_the_mean_size": 3.7, "mean_absolute_difference_in_changes_between_members_as_percent_of_their_mean_size": 10.4}}}, {"quantity": "a typical energy of reaction, in eV", "methods_and_checks": ["Plane-wave PAW DFT in VASP 6.6.1, at Γ, in periodic amorphous cells with no surface, which a learned potential quenched or annealed and DFT relaxed. The learned potential PET-MAD searched the bonds, and r²SCAN+rVV10 repeated a few. The other methods are single points at its structures. A molecule H–Y splits across a bond M–X, to give M–Y and X–H. It reacts, with no second one to help it, and energies have no zero-point term. A top is a path's highest saddle, and its barrier counts from the lowest minimum found before it, inside the film. A lowest value is among the few bonds that DFT repeated, and a typical one is a mean over about three near the potential's median. Energies over the free gas include the strain of making room in a cell of fixed volume, which a surface would spare, and which can outweigh the bonds' own energies in a dense film or for a large molecule. At a metal, Y usually ends among several cations, of which M is only one and needn't be the nearest, so a film's different bonds can give much the same products. In a silicate X may have no second Si, so that the reaction there cuts no bridge between two Si. These reactions missed our thin check against measurements: the lowest energies of reaction were about 1.1 eV (530%) too low, the measured ones lay between our lowest and typical ones, and one of three orders was wrong. In small molecules all four functionals put such tops about 0.2 eV (15%) under CCSD(T)'s, so their agreement doesn't bound the error. A typical value is also unsure by about 0.2 eV (11 to 27%), from the choice of bonds. In films with a metal, a harder search moved values by up to 0.4 eV (about half their size), and a large molecule's typical ones by far more."], "members": [{"member": "H₂", "note": "It's over 3 bonds. M and X stay bonded at 2 of them.", "r²SCAN+rVV10": 1.89, "r²SCAN": 2.01, "rev-vdW-DF2": 1.91, "PBE0-D3(BJ)": 1.71}, {"member": "NH₃", "note": "It's over 3 bonds. M and X stay bonded at 1 of them. A doubt at one of them: With the gas taken from the path's start, the film relaxes to a form 0.17 eV over its first, so energies over the bare film may be too high by as much, and the barrier off by as much.", "r²SCAN+rVV10": 1.8, "r²SCAN": 2.09, "rev-vdW-DF2": 2.07, "PBE0-D3(BJ)": 1.6}, {"member": "H₂O", "note": "It's over 3 bonds. The potential found a path of this reaction's own at only 10 of 24 random bonds. M and X stay bonded at 3 of them.", "r²SCAN+rVV10": 0.36, "r²SCAN": 0.61, "rev-vdW-DF2": 0.57, "PBE0-D3(BJ)": 0.38}, {"member": "HCl", "note": "It's over 3 bonds. The potential found a path of this reaction's own at only 13 of 24 random bonds. M and X stay bonded at 1 of them. A doubt at one of them: With the gas taken from the path's start, the film relaxes to a form 0.69 eV over its first, so energies over the bare film may be too high by as much.", "r²SCAN+rVV10": 2.02, "r²SCAN": 2.35, "rev-vdW-DF2": 2.32, "PBE0-D3(BJ)": 1.71}], "agreement": {"margin": 0.1, "all methods": {"on_each_member's_sign": {"agree": 4, "disagree": 0}, "on_each_pair's_order": {"agree": 4, "disagree": 1, "too_close_to_tell": 1}}, "r²SCAN against r²SCAN+rVV10": {"on_each_member's_sign": {"agree": 4, "disagree": 0}, "on_each_pair's_order": {"agree": 5, "disagree": 0, "too_close_to_tell": 1}, "mean_difference": 0.247, "mean_absolute_difference_as_percent_of_the_mean_size": 16.3, "mean_absolute_difference_in_changes_between_members_as_percent_of_their_mean_size": 13.2}, "rev-vdW-DF2 against r²SCAN+rVV10": {"on_each_member's_sign": {"agree": 4, "disagree": 0}, "on_each_pair's_order": {"agree": 5, "disagree": 0, "too_close_to_tell": 1}, "mean_difference": 0.2, "mean_absolute_difference_as_percent_of_the_mean_size": 13.2, "mean_absolute_difference_in_changes_between_members_as_percent_of_their_mean_size": 17.8}, "PBE0-D3(BJ) against r²SCAN+rVV10": {"on_each_member's_sign": {"agree": 4, "disagree": 0}, "on_each_pair's_order": {"agree": 4, "disagree": 0, "too_close_to_tell": 2}, "mean_difference": -0.167, "mean_absolute_difference_as_percent_of_the_mean_size": 11.7, "mean_absolute_difference_in_changes_between_members_as_percent_of_their_mean_size": 19.9}}}]}